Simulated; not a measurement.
{"formula": "Fr2NaCeBr6", "space_group": "Fm-3m", "property": "magnetic ground state among collinear orders", "method": {"name": "r²SCAN+U (U = 1 eV on Ce)", "program": "dft", "known_error": "On oxides and halides of Ce and uranium we have tested it on only two measured magnets, which are too few to give its error."}, "notes": ["The moments are spins alone, and a site's is that within a sphere whose radius is about 0.4 of its atom's shortest bond.", "The values with spin–orbit coupling rest on a further run, with no atom moved and the spins started along c. All the others leave it out. A small change in Ce's spin doesn't show that the coupling matters little.", "Nearly all the compounds of Fr from which the hull is built are copies of like elements' compounds, so a missing competing phase is likelier than usual.", "The electrons with a U may settle in several states, and this is the lowest that a search found in this cell. The moment on Ce is the spin alone, without the orbital moment, which opposes the spin and is usually larger.", "In our tests on UO₂, CeO₂ and CeF₃, the gap in r²SCAN+U was about 1 to 3 eV too narrow (against the measured gaps in Chen and Kaltsoyannis, J. Phys. Chem. C 126, 11426, 2022; Lukens et al., Chemical Science, 2023; and Itoh et al., Journal of Luminescence, 2009)."], "caution": "Some of these results are doubtful; see the notes after them.", "values": {"magnetic_order": "ferromagnetic", "kind_of_order_is_decided_in_this_method": false, "net_moment_μB_per_formula_unit": 1.0, "magnetisation_T": 0.03, "site_moments_μB": {"Ce": 1.0}, "with_spin_orbit": {"sizes_of_spin_moments_μB": {"Ce": 0.99}, "net_spin_moment_μB_per_formula_unit": 0.99}, "without_it_on_the_same_k_points": {"sizes_of_spin_moments_μB": {"Ce": 1.0}, "net_spin_moment_μB_per_formula_unit": 1.0}, "list_of_orders": [{"order": "spins opposed in 2/3 of the Ce–Ce pairs at 8.20 Å", "energy_meV_per_magnetic_atom": -0.1}, {"order": "spins opposed in half of the Ce–Ce pairs at 8.20 Å", "energy_meV_per_magnetic_atom": -0.1}, {"order": "parallel spins", "energy_meV_per_magnetic_atom": 0}, {"order": "no moments", "energy_meV_per_magnetic_atom": 982}]}, "structure": {"cell": {"a": 11.59}, "sites": [["Fr", "8c", 0.25, 0.25, 0.25], ["Na", "4a", 0, 0, 0], ["Ce", "4b", 0.5, 0.5, 0.5], ["Br", "24e", 0.2501, 0, 0]], "relaxed_in": "r²SCAN+U (U = 1 eV on Ce)", "starting_structure": "a guess, made by putting other elements into another crystal's structure, with its cell estimated from like compounds, by learned potentials and a fit to DFT's volumes"}, "ground_state": {"method": "r²SCAN+U", "program": "dft", "energy_above_hull_meV_per_atom": 0}, "notes_on_the_results": {"notes": ["By their coarse meshes of k-points, the list's energies can be several meV off.", "The magnetic order is undecided, since the lowest states are too close to rank with confidence. One of them has opposed spins and no net moment, and the values are for another. The spins lie 8.2 Å or more apart and hardly couple, so they would be paramagnetic at all but the lowest temperatures.", "This is the lowest state found from four collinear starts. The list's distances and energies, per Ce, are from rougher runs with fewer k-points, on the structure relaxed from parallel spins. With the full k-points, and relaxed only where that promised a gain, the best other state lies within 0.1 meV per Ce of it. In the list, the state at +982 is a metal."]}}